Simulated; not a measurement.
{"formula": "BaSr2In4", "space_group": "Immm", "property": "electric field gradients and quadrupole couplings", "method": {"name": "r²SCAN", "program": "dft", "known_error": "In our tests on 74 crystals, 83 quadrupole couplings of various elements lay typically 10% from the measured ones, and within 25% four times in five, though small ones can be far off."}, "notes": ["The gradients are for atoms at rest. Vzz is the tensor's principal value of largest size. A coupling is the size of eQVzz/h, for the isotope's tabulated quadrupole moment Q (Stone, IAEA, INDC(NDS)-0833, 2021). A site's number counts its element's sites in the structure's order.", "Spin–orbit coupling is left out, which can move the gradients at and beside In. In our tests it moved some heavy elements' by next to nothing, and Bi's in Bi₂Se₃ by over half."], "caution": "Some of these results are doubtful; see the notes after them.", "structure": {"cell": {"a": 4.471, "b": 5.011, "c": 21.838}, "sites": [["Ba", "2a", 0, 0, 0], ["Sr", "4j", 0.5, 0, 0.3102], ["In", "4i", 0, 0, 0.4318], ["In", "4j", 0.5, 0, 0.1445]], "relaxed_in": "r²SCAN", "starting_structure": "a calculated one from the Alexandria database"}, "values": {"sites": {"Ba": {"Vzz_1e21_V_per_m2": 3.69, "asymmetry": 0.86, "isotope": "137Ba", "quadrupole_coupling_size_MHz": 21.1, "highest_NQR_line_MHz": 11.8}, "Sr": {"Vzz_1e21_V_per_m2": 2.03, "asymmetry": 0.58, "isotope": "87Sr", "quadrupole_coupling_size_MHz": 14.9, "highest_NQR_line_MHz": 2.42}, "In1": {"Vzz_1e21_V_per_m2": 10.2, "asymmetry": 0.14, "Vzz_axis": "along a", "isotope": "115In", "quadrupole_coupling_size_MHz": 191, "highest_NQR_line_MHz": 31.7}, "In2": {"Vzz_1e21_V_per_m2": 11.4, "asymmetry": 0.3, "Vzz_axis": "along a", "isotope": "115In", "quadrupole_coupling_size_MHz": 213, "highest_NQR_line_MHz": 35.2}}}, "ground_state": {"method": "r²SCAN", "program": "dft", "energy_above_hull_meV_per_atom": 38, "magnetic_order": "none"}, "notes_on_the_results": {"notes": ["By Löwdin's projections, In1's p orbital along the axis of Vzz holds 0.68 electrons, and the two across it 0.73 each on average; In2's p orbital along the axis of Vzz holds 0.70 electrons, and the two across it 0.80 each on average. These counts move charge from anions to cations, so they compare only between sites with like neighbours, and to about 0.03 electron. In our tests an imbalance of under 0.2 electron followed the gradient poorly.", "At Ba and Sr, a coarser mesh of k-points may change the gradient by up to a quarter, or by 0.04 × 10²¹ V/m² where it is small.", "Where the asymmetry is near 1, Vzz's sign and axis say little."]}, "run_times": {"this_property": ["r²SCAN single point with electric field gradients, 2 runs (7 atoms): 11 s (720 k-points) and 18 s (1,600 k-points) on 16 vCPUs (AMD EPYC).", "r²SCAN single point (7 atoms, 400 k-points): 28 s on 4 vCPUs (AMD EPYC).", "Together these used 9.6 vCPU-minutes."]}}